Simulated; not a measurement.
{"formula": "Zn3GaAlSe6", "space_group": "R3", "property": "point defect", "of": {"defect": "Ga on Zn's site"}, "method": {"name": "HSE06 supercell at one k-point, with the atoms held where r²SCAN left them after a search in PBEsol, and corrected for its size", "program": "VASP 6.6.1, with our DFT code for the band gap and the permittivities, and pydefect 0.10.1 for the correction"}, "notes": ["Charges from +1 to −1 were calculated, in a supercell of 55 atoms whose images lie 10.2 Å apart. There, at one mean-value k-point, away from Γ, VASP relaxed twelve defect structures with PBEsol, and then, with r²SCAN, the best at each charge that the defect held. A relaxation stops, often at its first step in the second functional, once it is predicted to gain under 4 meV more in the first or 8 meV in the second, and that gain is counted. One that runs out of steps may have up to 50 meV left. The size correction (after Kumagai and Oba) uses a static permittivity of 9.0 to 9.7 by axis.", "Only the nearest neighbours are listed, so longer bonds may be left out.", "The remaining notes are on the crystal's structure and ground state.", "The gap in r²SCAN is typically 20 to 30% too narrow, by our tests."], "caution": "Some of these results are doubtful; see the notes after them.", "structure": {"cell": {"a": 6.867, "c": 19.354}, "sites": [["Zn", "9b", 0.0057, 0.3154, 0], ["Ga", "3a", 0, 0, 0.1647], ["Al", "3a", 0, 0, 0.5006], ["Se", "3a", 0, 0, 0.2907], ["Se", "3a", 0, 0, 0.6261], ["Se", "3a", 0, 0, 0.9478], ["Se", "9b", 0.0005, 0.3363, 0.127]], "relaxed_in": "r²SCAN", "starting_structure": "a calculated one, made by putting other elements into a structure from the Materials Project or the Crystallography Open Database and relaxing it with the learned potential PET-OMat"}, "values": {"host_band_gap_eV": 2.58, "stable_charges": null, "transition_levels": [{"charges": "+1/-1", "above_valence_band_eV": null, "below_conduction_band_eV": null}]}, "ground_state": {"method": "r²SCAN", "program": "our DFT code", "energy_above_hull_meV_per_atom": 22, "magnetic_order": "none"}, "notes_on_the_results": {"notes": ["VASP then ran HSE06 on four of the defect's structures and on the perfect cell, with the atoms held. Those are the states that were stable in r²SCAN or might become so, and the hybrid hasn't tested any other charge. The valence-band top is the perfect cell's highest level, moved by r²SCAN's step from its k-point to the true top, and the gap of 2.6 eV is HSE06's by our DFT code.", "As the Fermi level rises through the gap, the defect's charge seems to go from +1 to −1. (+1/−1) isn't settled: at a charge of 0, the study in r²SCAN, with self-interaction taken out, traps its electron, and the hybrid binds it less than that study does, and by under 0.6 eV if at all, on a structure from that study. Whatever that state's energy, the charges +1 and −1 cross 2.47 eV above the valence-band top and 0.11 eV below the conduction-band bottom, so the donor level is at least that deep. The charge of −1 may not be stable at all, since the state at a charge of 0 may lie lower.", "Counting from the valence-band top, the study from r²SCAN's energies, in the same gap, has (+1/0) at 2.27 eV; (0/−1) unsettled at 2.48 eV. That study's energy at a charge of 0 isn't plain r²SCAN's, whose self-interaction tends to spread a carrier. The trapped electron's energy is taken from its orbital, as calculated in the same structure without that carrier. Not all of that study's levels are settled.", "At a charge of +1, it has 4 Se at 2.35 to 2.47 Å, where Zn had 4 Se at 2.37 to 2.52 Å. At a charge of −1, it has 3 Se at 2.56 to 2.68 Å and 2 Zn at 2.76 to 2.94 Å, where Zn had 4 Se at 2.37 to 2.52 Å (of which 1 Se is now 4.10 Å away), and lies 1.7 Å off the site.", "With self-interaction taken out, the study in r²SCAN traps an electron 0.31 eV from the conduction-band bottom, at a charge of 0. Methods can differ by half an eV or more on such a carrier, even on one structure.", "These further numbers aren't settled. A state at a charge of 0 isn't counted, since a carrier is bound less than in r²SCAN with its self-interaction taken out. If it is counted, then by HSE06's own states, at +1, 0 and −1, (+1/0) lies 0.01 eV inside the conduction band.", "HSE06 often makes so wide a gap too narrow, by a few tenths of an eV or, in the widest, by over 2 eV, so levels may lie further from one edge or both than is given, and one just inside the true gap may be missed."], "on_the_method": {"known_error": "This sort of defect wasn't checked systematically, but donors' levels deeper than 0.1 eV were 0.3 eV from measured ones on average, and anion vacancies' 0.5 eV."}}, "run_times": {"this_property": ["Our DFT code, r²SCAN single point (11 atoms, 50 k-points): 6 s on 4 vCPUs (AMD EPYC).", "Our DFT code, HSE06 single point with band energies (11 atoms, 50 k-points, bands at 2 k-points): 2.1 min on 16 vCPUs (Intel Xeon).", "Our DFT code, r²SCAN single point with band energies (11 atoms, 81 k-points, bands at 4 k-points): 8 s on 4 vCPUs (AMD EPYC).", "Our DFT code, r²SCAN DFPT Γ-point phonons, permittivity and Born charges with their ground state (11 atoms, 4×4×4 k-mesh, further k-points of its own for the field's response): 84 s on 16 vCPUs (AMD EPYC).", "pydefect, finite-size charge corrections, 18 runs: 2 to 4 s each on 4 vCPUs, summing to 43 s.", "Its runs, timed or not, include those on the perfect crystal, and the semilocal search for the defect's structures."]}}